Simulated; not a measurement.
{"film": "amorphous Ga–Zn oxide (Ga:Zn = 1:2)", "defect": "one H in an oxygen vacancy", "method": "Plane-wave PAW DFT in VASP 6.6.1, with the potentials In_d, Ga_d_GW, Zn, O and H, at 450 eV, in a periodic amorphous cell of about 72 metal atoms, made self-consistent at the one k-point (¼, ¼, ¼). Each run begins with a rough one in PBEsol, which in a charged cell gives a BRMIX warning, as it starts from neutral atoms. Every run is a single point at a structure that r²SCAN relaxed in our DFT code, in a cell that a learned potential had quenched. A defect's structure is a minimum from a search about one site. It needn't be the lowest there, nor its charge the stable one. The cell has one defect for about 100 O, and a uniform background cancels any charge. Its O are matched to the perfect film's by the least movement, which also names any vacant site, and a distance from the defect is from the nearest of that site and its H. r²SCAN and LAK are meta-GGAs, and HSE06 is a screened hybrid. A quadrupole coupling, as NMR sees it, is C_Q = eQV_zz/h, where V_zz is the largest principal value in size of the electric field gradient at the nucleus, with the atoms at rest and no spin. η is that tensor's asymmetry, from 0 to 1, and near 1 the sign of C_Q means little. Q is 2.85783 for ²H, −25.58 for ¹⁷O, 772 for ¹¹⁵In, 107 for ⁷¹Ga and 122 for ⁶⁷Zn, in mb (Pyykkö, Mol. Phys. 116, 1328, 2018), the last good to 8%. The cores are frozen, so their polarisation is left out. The atoms described are any H, any hydroxyl's O, the nearest metal to any H on metal and, where electrons are trapped, the nearby metal or pair of metals whose spheres gain most s electrons in r²SCAN. Beside an H, those must also match the metals that hold the electrons in our DFT code. If that leaves no O or no metal, the most changed one is added, which is that within 4 Å whose 1s level the defect moves most, up or down. In, Ga and Zn count as bonded to O within 2.65, 2.35 and 2.5 Å, and to H within 2.45, 2.2 and 2.25, and H to O within 1.3.", "film's_making": "The film is modelled by 7 cubic, periodic and stoichiometric cells of 156 atoms, with no surface and no hydrogen of their own. A learned potential cooled each from a melt, at 30 K/ps from 1,900 to 700 K, at no pressure. Most compositions were cooled more slowly, but those like this one then tend to crystallise. 1 more of this film's cells was dropped for beginning to crystallise. r²SCAN relaxed the cells to zero pressure, though a cube keeps a shear stress of about 1 GPa, and aged them: it put a vacancy (neutral, and +2) or a proton at each O, or a hydride beside each metal atom, relaxed, undid that and relaxed again, and kept any form that was over 0.04 eV lower with no O–O or metal–metal bond. A wider search can still find lower ones. A sputtered or ALD film isn't made so, and its structure may differ.", "known_errors": "Against PySCF's r²SCAN with all electrons in 11 small molecules, the gradients at In, Ga and Zn were on average 10 to 12% too small with the usual potentials, and 2 to 4% with semicore ones, which free the next s and p shells. With either they were about 4% too small at O, and 3% too large at H. In four cells of amorphous InGaZnO₄, semicore potentials raised In's by 10%, Ga's by 9% and Zn's by 4%. No value here is corrected for that. In five defects' cells with the usual potentials, a cutoff of 600 eV or four k-points moved an element's in r²SCAN by under 1% on average. No larger cell was tried, and no second code has repeated a film.", "lab_check": "Against seven measured couplings of Zn, Ga and O in crystalline oxides and hydroxides, r²SCAN's median miss was 20%, which misses our bar of 15%, LAK's 20% and HSE06's 18%. r²SCAN's were 20 to 26% too small at three Ga, 43% at the one Zn, and up to 17% too large at three O. With semicore potentials, which we tried afterwards, its median miss was 18%. We found none at In or H, or in a film.", "series": "Quadrupole couplings: single H atoms in oxygen vacancies in amorphous Ga–Zn oxide (Ga:Zn = 1:2)", "cell": {"name": "cell 4, site 120", "atoms_with_no_defect": "Ga24 Zn48 O84", "side_Å": 12.56, "film's_density_g/cm³": 5.14}, "charge": "+1", "hydrogen_is": "H on metal", "metals_about_the_vacant_site_in_the_perfect_film": "Zn4", "atoms_within_4_Å_of_the_defect_or_described_below,_by_their_numbers_in_this_cell,_xyz_in_Å": "the vacant site: 0.03 -0.08 -0.29; H 155: 0.00 0.00 0.00; Zn 39: -0.94 -1.32 0.38; Zn 44: 0.33 1.38 1.06; Zn 29: 2.08 -0.92 -0.37; O 92: 2.15 -0.04 1.34; Zn 26: -0.26 -1.46 -2.54; O 78: -1.70 2.04 0.32; O 136: 1.38 -2.02 -1.78; O 106: -1.50 -2.27 -1.16; Zn 63: 1.06 -1.56 2.42; O 150: -2.86 -0.85 0.78; O 79: -0.82 -2.04 2.19; O 130: 1.65 2.70 0.45; Zn 64: -2.01 2.01 -1.71; O 148: -0.27 2.44 -2.46; O 114: 0.27 1.53 2.97; Ga 12: -3.20 0.97 0.64; O 147: 1.81 -2.72 1.05; O 96: 3.24 0.31 -1.46; O 103: -1.35 -0.26 -3.46; O 141: -3.51 0.78 -1.35; Zn 59: 1.02 3.40 -1.49; Zn 55: -2.53 -1.11 2.69; Zn 45: 3.33 2.02 -0.32", "nuclei": [{"nucleus": "²H of atom 155", "is": "an H on metal", "neighbours_(and_how_many_O_each_metal_has)": "Zn at 1.66 Å (3 O), Zn at 1.78 Å (4 O); nearest O at 2.53 and 2.67 Å", "C_Q_MHz": {"r²SCAN": 0.053, "LAK": 0.054, "HSE06": 0.055}, "η": {"r²SCAN": 0.36, "LAK": 0.36, "HSE06": 0.38}}, {"nucleus": "¹⁷O of atom 92", "is": "the most changed O within 4 Å", "neighbours_(and_how_many_O_each_metal_has)": "Ga at 1.84 Å (4 O), Zn at 1.92 Å (4 O), Zn at 2.15 Å (4 O), Zn at 2.32 Å (4 O)", "from_the_defect_Å": 2.53, "in_the_perfect_film": "Ga at 1.81 Å (4 O), Zn at 2.00 Å (5 O), Zn at 2.10 Å (4 O)", "moved_from_there_Å": 0.11, "in_the_perfect_film_in_r²SCAN": {"C_Q_MHz": -2.67, "η": 0.82}, "C_Q_MHz": {"r²SCAN": 2.75, "LAK": 2.63, "HSE06": -2.86}, "η": {"r²SCAN": 0.98, "LAK": 0.99, "HSE06": 0.98}}, {"nucleus": "⁶⁷Zn of atom 39", "is": "the nearest metal to an H on metal", "neighbours": "O at 1.90, 1.95 and 2.02 Å; H at 1.66 Å; nearest metal Zn at 2.81 Å", "from_the_defect_Å": 1.66, "in_the_perfect_film": "O at 1.90, 1.91, 1.96 and 2.04 Å; nearest metal Zn at 2.71 Å", "moved_from_there_Å": 0.26, "in_the_perfect_film_in_r²SCAN": {"C_Q_MHz": 24.1, "η": 0.9}, "C_Q_MHz": {"r²SCAN": 19.0, "LAK": 19.6, "HSE06": 19.9}, "η": {"r²SCAN": 0.58, "LAK": 0.54, "HSE06": 0.56}}], "other_atoms_within_4_Å": {"columns": "the atom (and its neighbours), its distance from the defect in Å, C_Q in MHz in the perfect film in r²SCAN, the same here in r²SCAN, LAK and HSE06, and η here in r²SCAN", "rows": ["Zn 44 (4 O and 1 H, was 4 O) 1.78 19.8 18.4 18.8 19.1 0.50", "Zn 29 (4 O, was 5 O) 2.22 16.2 42.6 43.3 42.8 0.66", "Zn 26 (3 O, was 4 O) 2.66 -21.4 41.6 42.1 42.6 0.81", "O 78 (GaZn3) 2.68 -2.46 2.08 2.01 2.12 0.86", "O 136 (GaZn2, was GaZn3) 2.80 5.29 5.89 5.55 6.05 0.71", "O 106 (GaZn3) 2.81 -2.51 -3.28 -3.08 -3.43 0.72", "Zn 63 (4 O) 3.07 34.1 34.1 34.8 34.4 0.59", "O 150 (GaZn3) 3.08 2.48 1.84 1.74 1.93 0.42", "O 79 (Zn4) 3.11 -2.21 -2.31 -2.15 -2.39 0.79", "O 130 (GaZn3) 3.19 3.20 3.24 3.08 3.30 0.85", "Zn 64 (4 O) 3.25 -22.8 25.1 25.6 25.6 0.82", "O 148 (Zn4) 3.34 -2.73 -2.69 -2.55 -2.77 0.40", "O 114 (GaZn2) 3.35 5.13 5.26 4.91 5.43 0.33", "Ga 12 (5 O) 3.40 22.0 22.9 23.2 23.6 0.63", "O 147 (Zn4) 3.44 -0.60 1.88 1.69 1.98 0.16", "O 96 (GaZn3) 3.44 2.58 2.42 2.25 2.54 0.79", "O 103 (GaZn2) 3.46 4.81 5.47 5.13 5.63 0.40", "O 141 (Ga2Zn2) 3.79 -3.64 -3.37 -3.17 -3.54 0.88", "Zn 59 (4 O) 3.81 28.6 29.0 29.5 29.6 0.76", "Zn 55 (4 O) 3.86 30.2 32.3 32.8 32.7 0.77", "Zn 45 (4 O) 3.91 25.0 24.9 25.4 25.4 0.76"]}, "run_times": ["r²SCAN ground state, with core levels and field gradients, in VASP, 2 runs (156 atoms): 517 to 521 s each on 16 vCPUs (AMD EPYC, Intel Xeon).", "LAK ground state, with core levels and field gradients, in VASP (156 atoms): 526 s on 16 vCPUs (AMD EPYC).", "HSE06 ground state, with core levels and field gradients, in VASP (156 atoms): 2,618 s on 16 vCPUs (AMD EPYC)."]}